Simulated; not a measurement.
{"formula": "V3WIr6", "space_group": "P2_1/m", "property": "orbital make-up of the electronic states", "method": {"name": "r²SCAN, with Löwdin's projections of the states", "program": "our DFT code", "known_error": "In our tests on 61 crystals, our DFT code and VASP agreed within 0.05 eV on a centre and 1 point on a share nine times in ten, but another choice of orbitals often changes a share by 10 to 60% of itself, and typically moves a centre by 0.1 eV, or by 0.3 for an early metal's d and 0.7 for a metal's p."}, "notes": ["Our DFT code projects the states on free atoms' orbitals, made orthogonal by Löwdin's method, and our own script averages over energy, so counts and shares are approximate.", "A shell's centre is the mean energy of the middle 80% of its filled states, over all its element's atoms, and its marks are the means around their 10% and 90% points. Its count includes its share of the bonds, so a formally empty shell has one too.", "Energies are from the Fermi level, and states are counted down to −12 eV, or −17 for V 3d and W 5d. A shell may have gaps between its marks, so its centre is a mean and needn't be a level. Weight in a distant band can pull a mark far out, and the centre too.", "Densities of states are of both spins, and are converged to about 5%, except beside narrow peaks and in dips. Those at the Fermi level are averaged over about 0.1 eV, so beside a steep edge they take in its tail.", "The rest of the states lies in shells that aren't named, such as most elements' outer s, or in no orbital, as between the atoms. Most metals' empty p shells aren't projected on, so their neighbours' counts and shares take in part of that weight.", "These states are calculated without spin–orbit coupling, which would split Ir 5d and W 5d.", "The remaining notes are on the crystal's structure and ground state.", "r²SCAN can give a metal moments that are too large, or that the real one lacks, and can choose the wrong order."], "values": {"filled_shells": {"V 3d": {"electrons_per_atom": 3.9, "centre_eV": -2.1, "lower_mark_eV": -5.4, "upper_mark_eV": -0.3}, "W 5d": {"electrons_per_atom": 5.0, "centre_eV": -3.02, "lower_mark_eV": -6.1, "upper_mark_eV": -0.5}, "Ir 5d": {"electrons_per_atom": 7.9, "centre_eV": -3.6, "lower_mark_eV": -6.1, "upper_mark_eV": -1.1}}, "states_at_the_fermi_level_per_eV_per_atom": 0.62, "mean_states_per_eV_per_atom_in_ranges_from_the_fermi_level": {"−1.5 to 0 eV": 1.03, "−0.3 to 0 eV": 0.89, "0 to 0.3 eV": 0.47, "0 to 1.5 eV": 0.74}, "shares_at_the_fermi_level_percent": {"Ir 5d": 40, "V 3d": 37, "W 5d": 11, "the rest": 13}, "states_at_the_fermi_level_per_eV_per_atom_of_its_element": {"V 3d": 0.75, "W 5d": 0.66, "Ir 5d": 0.41}}, "structure": {"cell": {"a": 7.227, "b": 4.361, "c": 9.427, "beta": 109.29}, "sites": [["V", "2e", 0.0877, 0.25, 0.2298], ["V", "2e", 0.3031, 0.25, 0.0328], ["V", "2e", 0.695, 0.25, 0.6339], ["W", "2e", 0.8983, 0.25, 0.4325], ["Ir", "2e", 0.0952, 0.25, 0.7345], ["Ir", "2e", 0.2986, 0.25, 0.5281], ["Ir", "2e", 0.4904, 0.25, 0.3271], ["Ir", "2e", 0.4976, 0.25, 0.8315], ["Ir", "2e", 0.6953, 0.25, 0.1286], ["Ir", "2e", 0.8911, 0.25, 0.9294]], "relaxed_in": "r²SCAN", "starting_structure": "a calculated one from the Alexandria database"}, "ground_state": {"method": "r²SCAN", "program": "our DFT code", "energy_above_hull_meV_per_atom": 43, "magnetic_order": "antiferromagnetic"}, "notes_on_the_results": {"notes": ["Within 1.5 eV of the Fermi level the density of states, per eV and atom and averaged over about 0.1 eV, is highest (1.13) at −0.55 eV. Within 1.5 eV of the Fermi level it is lowest (0.42) at +0.25 eV."]}, "run_times": {"this_property": ["Our DFT code, r²SCAN single point with density of states (40 atoms, 96 k-points, 525-point k-mesh for the density of states, spin-polarised): 13 min on 16 vCPUs (Intel Xeon)."]}}